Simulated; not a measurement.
{"formula": "Pd15Sn4Bi", "space_group": "P4/mmm", "property": "optical response and colour of a metal", "method": {"name": "r²SCAN", "program": "dft", "known_error": "In our tests on 21 metals, its reflectance near 633 nm missed the measured one by 4 percentage points in the median, but by 19 to 28 in copper, TiN and AuAl₂, and in an earlier test by 38 in VN."}, "notes": ["The spectrum is that of independent particles, without local fields or spin–orbit coupling. The free electrons' damping isn't calculated, but taken as 0.1 eV. The transitions between bands are smeared by 0.1 eV, and their lifetimes, which would smooth peaks and dips, are left out.", "A reflectance is a flat surface's at normal incidence, and the colour is that of its mirror reflection in daylight. They and ε are means over polarisations. The film is free-standing and has that mean ε, and the sunlight is AM1.5G. The sphere is far smaller than the wavelength, and a value for a range is a mean over photon energy.", "The lowest plasmon is taken as the first energy at which ε₁ rises through zero with an ε₂ under 2, or under 5 if that zero is sharp."], "values": {"unscreened_plasma_energy_of_free_electrons_eV": 2.31, "least_unscreened_plasma_energy_over_polarisations_eV": 1.91, "polarisation_of_plasmon_and_onset": "across c", "lowest_plasmon_eV": null, "interband_onset_eV": null, "reflectance_percent": {"450 nm": 64, "550 nm": 67, "633 nm": 67, "650 nm": 67}, "permittivity_at_633_nm": {"ε1": -9.7, "ε2": 34}, "interband_ε2": {"0.5 eV": 34, "0.75 eV": 40, "1 eV": 46, "1.25 eV": 59, "1.5 eV": 49, "2 eV": 33, "3 eV": 12, "5 eV": 6.2}, "plasmonic_quality_−ε1/ε2_at_633_nm": 0.28, "colour_CIELAB": {"L*": 85, "a*": -1, "b*": 2, "C*": 2}, "sunlight_absorbed_by_an_opaque_piece_percent": 35, "daylight_through_a_10_nm_film_percent": 15, "width_of_hyperbolic_range_eV": 0.0, "absorption_of_a_small_sphere_in_water_um2_per_um3": {"400 to 700 nm": 13, "700 to 1350 nm": 2.6}, "mean_interband_ε2_from_800_to_2500_nm": 47}, "structure": {"cell": {"a": 4.022, "c": 20.097}, "sites": [["Pd", "1a", 0, 0, 0], ["Pd", "2e", 0, 0.5, 0.5], ["Pd", "2g", 0, 0, 0.2022], ["Pd", "2g", 0, 0, 0.4007], ["Pd", "4i", 0, 0.5, 0.1046], ["Pd", "4i", 0, 0.5, 0.3018], ["Sn", "2h", 0.5, 0.5, 0.2046], ["Sn", "2h", 0.5, 0.5, 0.4016], ["Bi", "1c", 0.5, 0.5, 0]], "relaxed_in": "r²SCAN", "starting_structure": "a calculated one from the Alexandria database"}, "ground_state": {"method": "r²SCAN", "program": "dft", "energy_above_hull_meV_per_atom": 0, "magnetic_order": "none"}, "notes_on_the_results": {"notes": ["The free electrons' plasma energy is 2.31 eV (2.5 across c and 1.9 along c). The plasmon is given for light polarised across c, where the crystal conducts best. That polarisation's ε₁ first rises through zero at 0.33 eV, but with an ε₂ of 60 that is too damped to count as a plasmon. That polarisation has no plasmon up to 24 eV.", "Up to 8 eV, the mean ε₂ of the transitions between bands has a local peak of 59 at 1.2 eV. For light polarised across c, the ε₂ of the transitions between bands is already over 1 at 0.3 eV, the lowest energy that is looked at, so no onset is given.", "The absorption of a small sphere of it in water has no strong, clear peak between 0.5 and 5 eV, but rises to 69 μm² per μm³ by 5 eV. The sphere's plasmon needs ε₁ near −3.5 and a small ε₂.", "From 7.48 eV to 7.59 eV, ε₁ is negative for one polarisation and positive for another. But to count as hyperbolic it has to be larger in size than ε₂ in both, and no such range is 0.05 eV wide. Within that stretch it comes nearest at 7.53 eV, where ε is −0.05 + 3.3i across c and 0.05 + 3.3i along c."]}, "run_times": {"this_property": ["r²SCAN single point with independent-particle optics (20 atoms, 256 k-points, 128-point k-mesh for the optics, 348 bands, k·p interpolation between the k-points): 2.9 min on 16 vCPUs (Intel Xeon)."]}}